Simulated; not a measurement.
{"formula": "C38H36", "space_group": "P-1", "property": "Bader charges", "method": {"name": "r²SCAN+rVV10, with Bader's analysis of the density", "program": "our DFT code", "known_error": "In our tests on over 100 crystals, our DFT code's and VASP's mean charges of an element differed by 0.01 e in the median, and by about 0.3 e at most, in perchlorates, where our DFT code's match a calculation with all the electrons."}, "notes": ["Sites are numbered by element in the order of the structure's list, and are given only where an element's atoms differ by 0.05 e or more.", "A Bader charge is not an oxidation state: in a salt it's usually smaller, and in an alloy it also counts how the atoms share the space.", "Our own script averages the atoms' charges, and gives any maximum of the density on a bond between two like atoms of a non-metal or metalloid to those atoms."], "caution": "The crystal's structure or ground state is in some doubt; see the notes after the results.", "structure": {"cell": {"a": 6.138, "b": 7.636, "c": 15.049, "alpha": 93.8, "beta": 96.67, "gamma": 107.08}, "sites": [["C", "2i", 0.0016, 0.4523, 0.2549], ["C", "2i", 0.0158, 0.7904, 0.6159], ["C", "2i", 0.0832, 0.9361, 0.1501], ["C", "2i", 0.0903, 0.8318, 0.0721], ["C", "2i", 0.107, 0.1956, 0.3127], ["C", "2i", 0.1243, 0.5356, 0.6744], ["C", "2i", 0.1135, 0.3201, 0.2477], ["C", "2i", 0.1294, 0.6584, 0.6096], ["C", "2i", 0.2535, 0.3957, 0.6723], ["C", "2i", 0.2375, 0.0618, 0.31], ["C", "2i", 0.2517, 0.962, 0.2254], ["C", "2i", 0.2628, 0.7486, 0.0659], ["C", "2i", 0.2683, 0.6351, 0.9814], ["C", "2i", 0.3428, 0.0311, 0.3883], ["C", "2i", 0.398, 0.4014, 0.5966], ["C", "2i", 0.4282, 0.8812, 0.2186], ["C", "2i", 0.4325, 0.7765, 0.1404], ["C", "2i", 0.4405, 0.7404, 0.9235], ["C", "2i", 0.444, 0.0096, 0.4621], ["H", "2i", 0.0118, 0.5496, 0.2049], ["H", "2i", 0.0245, 0.8862, 0.5653], ["H", "2i", 0.042, 0.1871, 0.9853], ["H", "2i", 0.0566, 0.005, 0.8462], ["H", "2i", 0.1298, 0.2579, 0.6704], ["H", "2i", 0.0967, 0.5886, 0.942], ["H", "2i", 0.2119, 0.3152, 0.1926], ["H", "2i", 0.2249, 0.6533, 0.5538], ["H", "2i", 0.2912, 0.3666, 0.5309], ["H", "2i", 0.311, 0.511, 0.999], ["H", "2i", 0.3653, 0.4171, 0.737], ["H", "2i", 0.3965, 0.8609, 0.9019], ["H", "2i", 0.3859, 0.2108, 0.0391], ["H", "2i", 0.4421, 0.6535, 0.8631], ["H", "2i", 0.4295, 0.2849, 0.8634], ["H", "2i", 0.4379, 0.0975, 0.7245], ["H", "2i", 0.4961, 0.3037, 0.6035], ["H", "2i", 0.479, 0.4621, 0.4026]], "relaxed_in": "r²SCAN+rVV10", "starting_structure": "a measured one from the Crystallography Open Database"}, "values": {"mean_charges_e": {"C": -0.03, "H": 0.03}, "charges_of_unlike_sites_e": {"C1": -0.04, "C2": -0.04, "C3": -0.05, "C4": -0.05, "C5": -0.01, "C6": -0.02, "C7": -0.04, "C8": -0.03, "C9": 0.03, "C10": 0.15, "C11": 0.0, "C12": -0.02, "C13": 0.04, "C14": -0.15, "C15": -0.02, "C16": -0.03, "C17": -0.05, "C18": -0.01, "C19": -0.14, "H1": 0.05, "H2": 0.05, "H3": 0.03, "H4": 0.06, "H5": 0.02, "H6": 0.01, "H7": 0.04, "H8": 0.06, "H9": 0.01, "H10": 0.0, "H11": 0.0, "H12": 0.03, "H13": -0.01, "H14": 0.01, "H15": 0.04, "H16": 0.07, "H17": 0.02, "H18": 0.01}, "mean_basin_volumes_Å3": {"C": 10.9, "H": 6.9}}, "ground_state": {"method": "r²SCAN+rVV10", "program": "our DFT code", "energy_above_hull_meV_per_atom": 170, "magnetic_order": "none"}, "notes_on_the_results": {"notes": ["The remaining notes are on the crystal's structure and ground state.", "In our tests on crystals of molecules, so narrow a gap in r²SCAN+rVV10 was typically 25 to 40% narrower than HSE06's, which may itself be too narrow."]}, "run_times": {"this_property": ["Our DFT code, r²SCAN+rVV10 single point with Bader charges (74 atoms, 60 k-points): 59 s on 16 vCPUs (Intel Xeon)."]}}